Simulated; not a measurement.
{"material": "amorphous Si₀.₆Sr₀.₄O₀.₉₇N₀.₄₂ on 4H-SiC", "family": "amorphous insulators on GaN and silicon carbide", "design": {"channel": "4H-SiC", "host": "Si", "guest": "Sr", "share": 0.4, "nitrogen": 0.3}, "what": "one periodic stack of amorphous Si₀.₆Sr₀.₄O₀.₉₇N₀.₄₂ and 4H-SiC(0001), with two interfaces", "formula": "Sr18C120H24N22O51Si147", "method": "Quenched from the melt with the learned potential PET-MAD, and partly relaxed in r²SCAN with the channel's inner planes held. The barriers use this stack's line-up, HSE06 edges for the channel, and dielectric-dependent PBE0 edges for the vibrating glass. The channel is two mirrored halves, whose backs are capped with hydrogen and face each other across a gap.", "check_against_measurements": {"summary": "Barriers for holes were compared with 18 photoemission values from three groups, mostly of simple oxides on GaN. A change of insulator within one group's values was 0.63 eV off, against 1.03 eV for predicting no change, but among the metal oxides alone it was hardly better than predicting no change. Barriers for electrons failed the same check (1.6 eV off, no better than no change), and oxynitrides, the interface's own dipole and the other properties are unchecked.", "properties": {"barrier for holes": {"bar": "missed, with an error in a change of 0.63 eV, where 0.5 was allowed and predicting no change gives 1.03", "least_change_taken_as_resolved": "0.65 eV"}}, "failed": {"barrier for electrons": "an error in a change of 1.63 eV, against a bar of 0.50 and 1.60 for predicting no change"}}, "known_limit": "Against 12 measured cases on GaN and SiC, ten of this method's conduction edges were within about 0.8 eV, as often high as low. MgO's was about 3 eV too low, and that of an oxide of Al and Ti 1.5 eV too high. So a change in the barrier for electrons between insulators was no better than predicting none.", "caveats": ["By our own rule, a cell is partly crystallised if its cations' strongest Bragg peak is over half a perfect crystal's. Glassy ones have 0.15 to 0.4 of it, and some lie between.", "The hybrid's gaps of these glasses can miss those of real films by about 2 eV either way. Silica's is 9.9 eV against a measured 8.9 (Afanas'ev and Stesmans, 2000), and MgO's barriers on GaN are 2.3 eV for holes and 0.1 for electrons, against a measured 1.2 and 2.8 (Supardan and colleagues, 2019)."], "against_photoemission": "This very pair wasn't compared. In the check's SiO₂ on 4H-SiC, the insulator's conduction edge over the channel's valence edge is 0.13 eV above one group's measured value, and the barrier for holes is 0.88 eV above one group's measured value. Nitrogen moves the valence edge, and this design may miss by another amount.", "quench_ps": 13.8, "partly_crystallised": false, "strongest_bragg_peak_of_the_cations": 0.145, "barriers_ev": {"electrons": 1.813, "holes": 0.871}, "r2scan_gap_at_one_k_point_ev": 2.334, "largest_force_left_ev_angstrom": 0.033, "structure_from_learned_potential": {"lattice_angstrom": [[9.228, 5.328, 0.0], [-9.228, 5.328, 0.0], [0.0, 0.0, 48.186]], "sites_fractional": [["Si", 0.002, 0.5022, 0.568], ["Si", 0.1671, 0.8336, 0.567], ["Si", 0.0021, 0.0063, 0.5697], ["Si", 0.1742, 0.3375, 0.5687], ["Si", 0.3311, 0.6684, 0.5676], ["Si", 0.3348, 0.1634, 0.5692], ["Si", 0.4976, 0.4997, 0.5679], ["Si", 0.6657, 0.8352, 0.5689], ["Si", 0.5044, 0.9977, 0.5692], ["Si", 0.6699, 0.3297, 0.5728], ["Si", 0.8295, 0.667, 0.568], ["Si", 0.8425, 0.1716, 0.5684], ["C", 0.1659, 0.6678, 0.554], ["C", 0.3364, 0.9993, 0.5558], ["C", 0.1695, 0.1676, 0.5558], ["C", 0.334, 0.5026, 0.5552], ["C", 0.4998, 0.832, 0.5554], ["C", 0.5021, 0.3323, 0.5573], ["C", 0.6648, 0.6676, 0.5551], ["C", 0.8346, 0.0008, 0.556], ["C", 0.6712, 0.1673, 0.5564], ["C", 0.8323, 0.4997, 0.5571], ["C", 0.9994, 0.8366, 0.5568], ["C", 0.0062, 0.3378, 0.5554], ["Si", 0.1665, 0.6667, 0.5156], ["Si", 0.3343, 0.0001, 0.5165], ["Si", 0.1671, 0.1667, 0.5166], ["Si", 0.3331, 0.5002, 0.5161], ["Si", 0.5001, 0.8333, 0.5163], ["Si", 0.5007, 0.3328, 0.5173], ["Si", 0.666, 0.6668, 0.5162], ["Si", 0.8333, 1.0, 0.5166], ["Si", 0.6676, 0.1672, 0.5171], ["Si", 0.8323, 0.4991, 0.5171], ["Si", 0.9996, 0.8343, 0.5166], ["Si", 0.0011, 0.3343, 0.5163], ["C", 0.1667, 0.5, 0.5035], ["C", 0.3333, 0.8333, 0.5035], ["C", 0.1667, 1.0, 0.5035], ["C", 0.3333, 0.3333, 0.5035], ["C", 0.5, 0.6667, 0.5035], ["C", 0.5, 0.1667, 0.5035], ["C", 0.6667, 0.5, 0.5035], ["C", 0.8333, 0.8333, 0.5035], ["C", 0.6667, 1.0, 0.5035], ["C", 0.8333, 0.3333, 0.5035], ["C", 0.0, 0.6667, 0.5035], ["C", 0.0, 0.1667, 0.5035], ["Si", 0.1667, 0.5, 0.4642], ["Si", 0.3333, 0.8333, 0.4642], ["Si", 0.1667, 1.0, 0.4642], ["Si", 0.3333, 0.3333, 0.4642], ["Si", 0.5, 0.6667, 0.4642], ["Si", 0.5, 0.1667, 0.4642], ["Si", 0.6667, 0.5, 0.4642], ["Si", 0.8333, 0.8333, 0.4642], ["Si", 0.6667, 1.0, 0.4642], ["Si", 0.8333, 0.3333, 0.4642], ["Si", 0.0, 0.6667, 0.4642], ["Si", 0.0, 0.1667, 0.4642], ["C", 0.1667, 0.6667, 0.4511], ["C", 0.3333, 0.0, 0.4511], ["C", 0.1667, 0.1667, 0.4511], ["C", 0.3333, 0.5, 0.4511], ["C", 0.5, 0.8333, 0.4511], ["C", 0.5, 0.3333, 0.4511], ["C", 0.6667, 0.6667, 0.4511], ["C", 0.8333, 0.0, 0.4511], ["C", 0.6667, 0.1667, 0.4511], ["C", 0.8333, 0.5, 0.4511], ["C", 0.0, 0.8333, 0.4511], ["C", 0.0, 0.3333, 0.4511], ["Si", 0.1667, 0.6667, 0.4119], ["Si", 0.3333, 0.0, 0.4119], ["Si", 0.1667, 0.1667, 0.4119], ["Si", 0.3333, 0.5, 0.4119], ["Si", 0.5, 0.8333, 0.4119], ["Si", 0.5, 0.3333, 0.4119], ["Si", 0.6667, 0.6667, 0.4119], ["Si", 0.8333, 0.0, 0.4119], ["Si", 0.6667, 0.1667, 0.4119], ["Si", 0.8333, 0.5, 0.4119], ["Si", 0.0, 0.8333, 0.4119], ["Si", 0.0, 0.3333, 0.4119], ["C", 1.0, 0.5, 0.399], ["C", 0.1667, 0.8333, 0.399], ["C", 0.0, 0.0, 0.399], ["C", 0.1667, 0.3333, 0.399], ["C", 0.3333, 0.6667, 0.399], ["C", 0.3333, 0.1667, 0.399], ["C", 0.5, 0.5, 0.399], ["C", 0.6667, 0.8333, 0.399], ["C", 0.5, 1.0, 0.399], ["C", 0.6667, 0.3333, 0.399], ["C", 0.8333, 0.6667, 0.399], ["C", 0.8333, 0.1667, 0.399], ["Si", 1.0, 0.5, 0.3597], ["Si", 0.1667, 0.8333, 0.3597], ["Si", 0.0, 0.0, 0.3597], ["Si", 0.1667, 0.3333, 0.3597], ["Si", 0.3333, 0.6667, 0.3597], ["Si", 0.3333, 0.1667, 0.3597], ["Si", 0.5, 0.5, 0.3597], ["Si", 0.6667, 0.8333, 0.3597], ["Si", 0.5, 1.0, 0.3597], ["Si", 0.6667, 0.3333, 0.3597], ["Si", 0.8333, 0.6667, 0.3597], ["Si", 0.8333, 0.1667, 0.3597], ["C", 0.1667, 0.6667, 0.3466], ["C", 0.3333, 0.0, 0.3466], ["C", 0.1667, 0.1667, 0.3466], ["C", 0.3333, 0.5, 0.3466], ["C", 0.5, 0.8333, 0.3466], ["C", 0.5, 0.3333, 0.3466], ["C", 0.6667, 0.6667, 0.3466], ["C", 0.8333, 0.0, 0.3466], ["C", 0.6667, 0.1667, 0.3466], ["C", 0.8333, 0.5, 0.3466], ["C", 0.0, 0.8333, 0.3466], ["C", 0.0, 0.3333, 0.3466], ["H", 0.1667, 0.6667, 0.3244], ["H", 0.3333, 0.0, 0.3244], ["H", 0.1667, 0.1667, 0.3244], ["H", 0.3333, 0.5, 0.3244], ["H", 0.5, 0.8333, 0.3244], ["H", 0.5, 0.3333, 0.3244], ["H", 0.6667, 0.6667, 0.3244], ["H", 0.8333, 0.0, 0.3244], ["H", 0.6667, 0.1667, 0.3244], ["H", 0.8333, 0.5, 0.3244], ["H", 0.0, 0.8333, 0.3244], ["H", 0.0, 0.3333, 0.3244], ["Si", 0.9944, 0.5044, 0.9997], ["Si", 0.1685, 0.8401, 0.9998], ["Si", 0.0039, 0.0035, 0.0004], ["Si", 0.1692, 0.3378, 0.9972], ["Si", 0.3319, 0.6732, 0.9999], ["Si", 0.3333, 0.1718, 0.9992], ["Si", 0.4964, 0.5012, 0.0003], ["Si", 0.6658, 0.8404, 0.9996], ["Si", 0.5005, 0.0048, 0.001], ["Si", 0.6669, 0.337, 0.0015], ["Si", 0.8314, 0.6673, 0.0006], ["Si", 0.8314, 0.1678, 0.0021], ["C", 0.1635, 0.6696, 0.0124], ["C", 0.3344, 0.0056, 0.0132], ["C", 0.1674, 0.1712, 0.0131], ["C", 0.3322, 0.5052, 0.0125], ["C", 0.5001, 0.8368, 0.0136], ["C", 0.4991, 0.3359, 0.013], ["C", 0.665, 0.6711, 0.0116], ["C", 0.835, 0.0015, 0.013], ["C", 0.666, 0.17, 0.014], ["C", 0.8316, 0.503, 0.0144], ["C", 0.9992, 0.8342, 0.0128], ["C", 0.0007, 0.3378, 0.0113], ["Si", 0.1659, 0.6671, 0.052], ["Si", 0.3335, 0.0013, 0.0523], ["Si", 0.167, 0.1678, 0.052], ["Si", 0.3328, 0.5007, 0.0519], ["Si", 0.5, 0.8335, 0.0525], ["Si", 0.4991, 0.3332, 0.0523], ["Si", 0.6661, 0.6676, 0.052], ["Si", 0.8338, 0.9999, 0.0525], ["Si", 0.6661, 0.1671, 0.0529], ["Si", 0.8334, 0.5006, 0.0529], ["Si", 0.0003, 0.8334, 0.0522], ["Si", 0.001, 0.3345, 0.0517], ["C", 0.1667, 0.5, 0.0652], ["C", 0.3333, 0.8333, 0.0652], ["C", 0.1667, 1.0, 0.0652], ["C", 0.3333, 0.3333, 0.0652], ["C", 0.5, 0.6667, 0.0652], ["C", 0.5, 0.1667, 0.0652], ["C", 0.6667, 0.5, 0.0652], ["C", 0.8333, 0.8333, 0.0652], ["C", 0.6667, 1.0, 0.0652], ["C", 0.8333, 0.3333, 0.0652], ["C", 0.0, 0.6667, 0.0652], ["C", 0.0, 0.1667, 0.0652], ["Si", 0.1667, 0.5, 0.1045], ["Si", 0.3333, 0.8333, 0.1045], ["Si", 0.1667, 1.0, 0.1045], ["Si", 0.3333, 0.3333, 0.1045], ["Si", 0.5, 0.6667, 0.1045], ["Si", 0.5, 0.1667, 0.1045], ["Si", 0.6667, 0.5, 0.1045], ["Si", 0.8333, 0.8333, 0.1045], ["Si", 0.6667, 1.0, 0.1045], ["Si", 0.8333, 0.3333, 0.1045], ["Si", 0.0, 0.6667, 0.1045], ["Si", 0.0, 0.1667, 0.1045], ["C", 0.1667, 0.6667, 0.1176], ["C", 0.3333, 0.0, 0.1176], ["C", 0.1667, 0.1667, 0.1176], ["C", 0.3333, 0.5, 0.1176], ["C", 0.5, 0.8333, 0.1176], ["C", 0.5, 0.3333, 0.1176], ["C", 0.6667, 0.6667, 0.1176], ["C", 0.8333, 0.0, 0.1176], ["C", 0.6667, 0.1667, 0.1176], ["C", 0.8333, 0.5, 0.1176], ["C", 0.0, 0.8333, 0.1176], ["C", 0.0, 0.3333, 0.1176], ["Si", 0.1667, 0.6667, 0.1568], ["Si", 0.3333, 0.0, 0.1568], ["Si", 0.1667, 0.1667, 0.1568], ["Si", 0.3333, 0.5, 0.1568], ["Si", 0.5, 0.8333, 0.1568], ["Si", 0.5, 0.3333, 0.1568], ["Si", 0.6667, 0.6667, 0.1568], ["Si", 0.8333, 0.0, 0.1568], ["Si", 0.6667, 0.1667, 0.1568], ["Si", 0.8333, 0.5, 0.1568], ["Si", 0.0, 0.8333, 0.1568], ["Si", 0.0, 0.3333, 0.1568], ["C", 1.0, 0.5, 0.1697], ["C", 0.1667, 0.8333, 0.1697], ["C", 0.0, 0.0, 0.1697], ["C", 0.1667, 0.3333, 0.1697], ["C", 0.3333, 0.6667, 0.1697], ["C", 0.3333, 0.1667, 0.1697], ["C", 0.5, 0.5, 0.1697], ["C", 0.6667, 0.8333, 0.1697], ["C", 0.5, 1.0, 0.1697], ["C", 0.6667, 0.3333, 0.1697], ["C", 0.8333, 0.6667, 0.1697], ["C", 0.8333, 0.1667, 0.1697], ["Si", 1.0, 0.5, 0.209], ["Si", 0.1667, 0.8333, 0.209], ["Si", 0.0, 0.0, 0.209], ["Si", 0.1667, 0.3333, 0.209], ["Si", 0.3333, 0.6667, 0.209], ["Si", 0.3333, 0.1667, 0.209], ["Si", 0.5, 0.5, 0.209], ["Si", 0.6667, 0.8333, 0.209], ["Si", 0.5, 1.0, 0.209], ["Si", 0.6667, 0.3333, 0.209], ["Si", 0.8333, 0.6667, 0.209], ["Si", 0.8333, 0.1667, 0.209], ["C", 0.1667, 0.6667, 0.2221], ["C", 0.3333, 0.0, 0.2221], ["C", 0.1667, 0.1667, 0.2221], ["C", 0.3333, 0.5, 0.2221], ["C", 0.5, 0.8333, 0.2221], ["C", 0.5, 0.3333, 0.2221], ["C", 0.6667, 0.6667, 0.2221], ["C", 0.8333, 0.0, 0.2221], ["C", 0.6667, 0.1667, 0.2221], ["C", 0.8333, 0.5, 0.2221], ["C", 0.0, 0.8333, 0.2221], ["C", 0.0, 0.3333, 0.2221], ["H", 0.1667, 0.6667, 0.2443], ["H", 0.3333, 0.0, 0.2443], ["H", 0.1667, 0.1667, 0.2443], ["H", 0.3333, 0.5, 0.2443], ["H", 0.5, 0.8333, 0.2443], ["H", 0.5, 0.3333, 0.2443], ["H", 0.6667, 0.6667, 0.2443], ["H", 0.8333, 0.0, 0.2443], ["H", 0.6667, 0.1667, 0.2443], ["H", 0.8333, 0.5, 0.2443], ["H", 0.0, 0.8333, 0.2443], ["H", 0.0, 0.3333, 0.2443], ["O", 0.3776, 0.3949, 0.8165], ["Si", 0.1629, 0.672, 0.614], ["Sr", 0.982, 0.8331, 0.6412], ["Si", 0.6796, 0.0537, 0.8854], ["N", 0.8435, 0.6805, 0.6866], ["O", 0.3742, 0.309, 0.6443], ["O", 0.0775, 0.8564, 0.8717], ["O", 0.7394, 0.8397, 0.7128], ["O", 0.6931, 0.08, 0.6412], ["O", 0.0198, 0.0752, 0.8784], ["Si", 0.3439, 0.4188, 0.6245], ["Si", 0.34, 0.8499, 0.9516], ["Sr", 0.9758, 0.3243, 0.9337], ["N", 0.3225, 0.1765, 0.9622], ["N", 0.4934, 0.8134, 0.6533], ["N", 0.6235, 0.8659, 0.8184], ["O", 0.0447, 0.9841, 0.796], ["O", 0.491, 0.1457, 0.6473], ["O", 0.1677, 0.4814, 0.7485], ["Si", 0.6002, 0.8745, 0.7824], ["N", 0.5053, 0.9965, 0.9649], ["O", 0.3484, 0.8505, 0.9193], ["O", 0.2149, 0.2381, 0.7733], ["O", 0.6106, 0.6507, 0.8545], ["O", 0.8178, 0.6432, 0.9664], ["Si", 0.8695, 0.4799, 0.7993], ["O", 0.4458, 0.7387, 0.7737], ["O", 0.3119, 0.6468, 0.6931], ["N", 0.7013, 0.0727, 0.9197], ["N", 0.1949, 0.8699, 0.964], ["N", 0.6582, 0.8236, 0.6053], ["Si", 0.3415, 0.1459, 0.6365], ["Sr", 0.0918, 0.8357, 0.7676], ["O", 0.4841, 0.4838, 0.9662], ["N", 0.7735, 0.3029, 0.7974], ["Sr", 0.0868, 0.4589, 0.6703], ["O", 0.4071, 0.169, 0.7951], ["N", 0.7796, 0.4805, 0.9174], ["Si", 0.6667, 0.0146, 0.9515], ["O", 0.1567, 0.8128, 0.6012], ["O", 0.3842, 0.6906, 0.854], ["N", 0.519, 0.9907, 0.6043], ["O", 0.0226, 0.208, 0.6504], ["Sr", 0.8997, 0.0149, 0.8282], ["O", 0.8675, 0.8203, 0.9041], ["Sr", 0.6594, 0.4173, 0.6627], ["Si", 0.5595, 0.7726, 0.8488], ["Si", 0.8151, 0.5005, 0.9505], ["O", 0.8459, 0.706, 0.7437], ["O", 0.4912, 0.4163, 0.768], ["Si", 0.6526, 0.6645, 0.6151], ["O", 0.6678, 0.8643, 0.9646], ["N", 0.6991, 0.4232, 0.7169], ["O", 0.1425, 0.6815, 0.6464], ["O", 0.2178, 0.0185, 0.6539], ["O", 0.6387, 0.8919, 0.8746], ["O", 0.664, 0.6323, 0.6468], ["Si", 0.0148, 0.2275, 0.8724], ["Sr", 0.3222, 0.8773, 0.674], ["Sr", 0.5723, 0.2458, 0.7545], ["N", 0.1858, 0.3307, 0.605], ["Sr", 0.1652, 0.4249, 0.7997], ["Si", 0.8295, 0.8576, 0.7412], ["N", 0.6732, 0.3117, 0.6078], ["Sr", 0.8373, 0.0823, 0.6863], ["Sr", 0.6242, 0.6092, 0.8023], ["N", 0.016, 0.5695, 0.7799], ["O", 0.3067, 0.6717, 0.6016], ["O", 0.8078, 0.1473, 0.9685], ["O", 0.0231, 0.9954, 0.9665], ["N", 0.8641, 0.3062, 0.7439], ["Si", 0.3707, 0.2977, 0.7897], ["Si", 0.3355, 0.3462, 0.9494], ["O", 0.6825, 0.3521, 0.9674], ["Sr", 0.3399, 0.4422, 0.8666], ["Si", 0.6093, 0.1511, 0.6229], ["Si", 0.5923, 0.9106, 0.6267], ["O", 0.1069, 0.3504, 0.8943], ["O", 0.546, 0.6354, 0.6883], ["Si", 0.4277, 0.6584, 0.6699], ["O", 0.8854, 0.1857, 0.6015], ["N", 0.9804, 0.558, 0.7202], ["Si", 0.0251, 0.9377, 0.8933], ["O", 0.0101, 0.0326, 0.6045], ["O", 0.8052, 0.887, 0.6614], ["Sr", 0.417, 0.5865, 0.7357], ["N", 0.1863, 0.3441, 0.9622], ["O", 0.3978, 0.3773, 0.9181], ["N", 0.4941, 0.5159, 0.6035], ["N", 0.9932, 0.0042, 0.7425], ["Si", 0.0214, 0.1866, 0.618], ["O", 0.555, 0.0883, 0.8737], ["O", 0.9639, 0.5048, 0.9655], ["Sr", 0.3058, 0.8506, 0.8742], ["Si", 0.8291, 0.3759, 0.7146], ["Sr", 0.6554, 0.6743, 0.9289], ["Si", 0.0217, 0.4869, 0.7492], ["Si", 0.1699, 0.0111, 0.9515], ["O", 0.8231, 0.5655, 0.8202], ["Si", 0.7275, 0.7441, 0.6808], ["O", 0.3268, 0.1402, 0.603], ["O", 0.0232, 0.5233, 0.6021], ["O", 0.1508, 0.0113, 0.9183], ["Sr", 0.5664, 0.1056, 0.8207], ["Sr", 0.8351, 0.6223, 0.8717], ["O", 0.8034, 0.6727, 0.602], ["Si", 0.0432, 0.0985, 0.7727], ["O", 0.7197, 0.8268, 0.7682], ["O", 0.8322, 0.3101, 0.6849], ["N", 0.6404, 0.0439, 0.7722], ["O", 0.8385, 0.1708, 0.8707], ["Si", 0.8106, 0.1936, 0.7742], ["N", 0.9475, 0.1735, 0.7858], ["O", 0.33, 0.5168, 0.6491], ["Si", 0.8399, 0.6028, 0.7167], ["O", 0.329, 0.7029, 0.9663], ["O", 0.0849, 0.281, 0.8424], ["Sr", 0.5427, 0.2219, 0.922]]}, "structure_after_r2scan": {"lattice_angstrom": [[9.228, 5.328, 0.0], [-9.228, 5.328, 0.0], [0.0, 0.0, 48.186]], "sites_fractional": [["Si", 0.0011, 0.4998, 0.5678], ["Si", 0.1662, 0.8309, 0.5672], ["Si", 0.0015, 0.0036, 0.5696], ["Si", 0.1732, 0.3348, 0.5687], ["Si", 0.3303, 0.666, 0.5675], ["Si", 0.3337, 0.1605, 0.5692], ["Si", 0.4967, 0.497, 0.5681], ["Si", 0.6655, 0.8324, 0.5691], ["Si", 0.5035, 0.9947, 0.569], ["Si", 0.6691, 0.3264, 0.5728], ["Si", 0.8288, 0.6643, 0.568], ["Si", 0.842, 0.1692, 0.5684], ["C", 0.1654, 0.6658, 0.5539], ["C", 0.3354, 0.9969, 0.5559], ["C", 0.1689, 0.1654, 0.5558], ["C", 0.3333, 0.5005, 0.5552], ["C", 0.4994, 0.8293, 0.5553], ["C", 0.5011, 0.3299, 0.5574], ["C", 0.6643, 0.6651, 0.5551], ["C", 0.8338, 0.9984, 0.556], ["C", 0.6705, 0.1647, 0.5563], ["C", 0.8317, 0.4975, 0.557], ["C", 0.9989, 0.8342, 0.5569], ["C", 0.0054, 0.3358, 0.5554], ["Si", 0.1664, 0.6664, 0.5157], ["Si", 0.3341, 0.9996, 0.5166], ["Si", 0.167, 0.1663, 0.5167], ["Si", 0.3329, 0.4998, 0.5162], ["Si", 0.5, 0.8327, 0.5164], ["Si", 0.5005, 0.3324, 0.5174], ["Si", 0.6657, 0.6664, 0.5163], ["Si", 0.8331, 0.9995, 0.5167], ["Si", 0.6675, 0.1667, 0.5171], ["Si", 0.8322, 0.4987, 0.5171], ["Si", 0.9996, 0.8339, 0.5168], ["Si", 0.0011, 0.334, 0.5164], ["C", 0.1667, 0.5, 0.5035], ["C", 0.3333, 0.8333, 0.5035], ["C", 0.1667, 1.0, 0.5035], ["C", 0.3333, 0.3333, 0.5035], ["C", 0.5, 0.6667, 0.5035], ["C", 0.5, 0.1667, 0.5035], ["C", 0.6667, 0.5, 0.5035], ["C", 0.8333, 0.8333, 0.5035], ["C", 0.6667, 1.0, 0.5035], ["C", 0.8333, 0.3333, 0.5035], ["C", 0.0, 0.6667, 0.5035], ["C", 0.0, 0.1667, 0.5035], ["Si", 0.1667, 0.5, 0.4642], ["Si", 0.3333, 0.8333, 0.4642], ["Si", 0.1667, 1.0, 0.4642], ["Si", 0.3333, 0.3333, 0.4642], ["Si", 0.5, 0.6667, 0.4642], ["Si", 0.5, 0.1667, 0.4642], ["Si", 0.6667, 0.5, 0.4642], ["Si", 0.8333, 0.8333, 0.4642], ["Si", 0.6667, 1.0, 0.4642], ["Si", 0.8333, 0.3333, 0.4642], ["Si", 0.0, 0.6667, 0.4642], ["Si", 0.0, 0.1667, 0.4642], ["C", 0.1667, 0.6667, 0.4511], ["C", 0.3333, 0.0, 0.4511], ["C", 0.1667, 0.1667, 0.4511], ["C", 0.3333, 0.5, 0.4511], ["C", 0.5, 0.8333, 0.4511], ["C", 0.5, 0.3333, 0.4511], ["C", 0.6667, 0.6667, 0.4511], ["C", 0.8333, 0.0, 0.4511], ["C", 0.6667, 0.1667, 0.4511], ["C", 0.8333, 0.5, 0.4511], ["C", 0.0, 0.8333, 0.4511], ["C", 0.0, 0.3333, 0.4511], ["Si", 0.1667, 0.6667, 0.4119], ["Si", 0.3333, 0.0, 0.4119], ["Si", 0.1667, 0.1667, 0.4119], ["Si", 0.3333, 0.5, 0.4119], ["Si", 0.5, 0.8333, 0.4119], ["Si", 0.5, 0.3333, 0.4119], ["Si", 0.6667, 0.6667, 0.4119], ["Si", 0.8333, 0.0, 0.4119], ["Si", 0.6667, 0.1667, 0.4119], ["Si", 0.8333, 0.5, 0.4119], ["Si", 0.0, 0.8333, 0.4119], ["Si", 0.0, 0.3333, 0.4119], ["C", 1.0, 0.5, 0.399], ["C", 0.1667, 0.8333, 0.399], ["C", 0.0, 0.0, 0.399], ["C", 0.1667, 0.3333, 0.399], ["C", 0.3333, 0.6667, 0.399], ["C", 0.3333, 0.1667, 0.399], ["C", 0.5, 0.5, 0.399], ["C", 0.6667, 0.8333, 0.399], ["C", 0.5, 1.0, 0.399], ["C", 0.6667, 0.3333, 0.399], ["C", 0.8333, 0.6667, 0.399], ["C", 0.8333, 0.1667, 0.399], ["Si", 1.0, 0.5, 0.3597], ["Si", 0.1667, 0.8333, 0.3597], ["Si", 0.0, 0.0, 0.3597], ["Si", 0.1667, 0.3333, 0.3597], ["Si", 0.3333, 0.6667, 0.3597], ["Si", 0.3333, 0.1667, 0.3597], ["Si", 0.5, 0.5, 0.3597], ["Si", 0.6667, 0.8333, 0.3597], ["Si", 0.5, 1.0, 0.3597], ["Si", 0.6667, 0.3333, 0.3597], ["Si", 0.8333, 0.6667, 0.3597], ["Si", 0.8333, 0.1667, 0.3597], ["C", 0.1667, 0.6667, 0.3466], ["C", 0.3333, 0.0, 0.3466], ["C", 0.1667, 0.1667, 0.3466], ["C", 0.3333, 0.5, 0.3466], ["C", 0.5, 0.8333, 0.3466], ["C", 0.5, 0.3333, 0.3466], ["C", 0.6667, 0.6667, 0.3466], ["C", 0.8333, 0.0, 0.3466], ["C", 0.6667, 0.1667, 0.3466], ["C", 0.8333, 0.5, 0.3466], ["C", 0.0, 0.8333, 0.3466], ["C", 0.0, 0.3333, 0.3466], ["H", 0.1667, 0.6667, 0.3244], ["H", 0.3333, 0.0, 0.3244], ["H", 0.1667, 0.1667, 0.3244], ["H", 0.3333, 0.5, 0.3244], ["H", 0.5, 0.8333, 0.3244], ["H", 0.5, 0.3333, 0.3244], ["H", 0.6667, 0.6667, 0.3244], ["H", 0.8333, 0.0, 0.3244], ["H", 0.6667, 0.1667, 0.3244], ["H", 0.8333, 0.5, 0.3244], ["H", 0.0, 0.8333, 0.3244], ["H", 0.0, 0.3333, 0.3244], ["Si", 0.994, 0.5018, 0.9997], ["Si", 0.168, 0.8371, 0.9998], ["Si", 0.0035, 0.0011, 0.0002], ["Si", 0.1688, 0.3354, 0.997], ["Si", 0.3315, 0.6705, 1.0], ["Si", 0.3325, 0.1688, 0.9992], ["Si", 0.4958, 0.4987, 1.0], ["Si", 0.6654, 0.8375, 0.9997], ["Si", 0.5002, 0.0024, 0.0009], ["Si", 0.6664, 0.335, 0.0015], ["Si", 0.8308, 0.6645, 0.0002], ["Si", 0.8304, 0.1655, 0.0019], ["C", 0.1631, 0.667, 0.0125], ["C", 0.334, 0.0032, 0.0133], ["C", 0.1667, 0.1689, 0.0131], ["C", 0.3321, 0.5034, 0.0124], ["C", 0.4998, 0.8348, 0.0136], ["C", 0.4987, 0.3339, 0.013], ["C", 0.6647, 0.6686, 0.0114], ["C", 0.8349, 0.9997, 0.0129], ["C", 0.6655, 0.1682, 0.014], ["C", 0.8313, 0.5012, 0.0144], ["C", 0.9983, 0.8317, 0.0126], ["C", 0.9999, 0.3354, 0.0112], ["Si", 0.1656, 0.6666, 0.052], ["Si", 0.3336, 0.001, 0.0523], ["Si", 0.1668, 0.1673, 0.0519], ["Si", 0.3328, 0.5005, 0.0517], ["Si", 0.5, 0.8331, 0.0524], ["Si", 0.499, 0.3327, 0.0522], ["Si", 0.6659, 0.6671, 0.0518], ["Si", 0.8339, 0.9996, 0.0523], ["Si", 0.6659, 0.1668, 0.0528], ["Si", 0.8333, 0.5004, 0.0528], ["Si", 0.9999, 0.8327, 0.0521], ["Si", 0.0008, 0.3339, 0.0515], ["C", 0.1667, 0.5, 0.0652], ["C", 0.3333, 0.8333, 0.0652], ["C", 0.1667, 1.0, 0.0652], ["C", 0.3333, 0.3333, 0.0652], ["C", 0.5, 0.6667, 0.0652], ["C", 0.5, 0.1667, 0.0652], ["C", 0.6667, 0.5, 0.0652], ["C", 0.8333, 0.8333, 0.0652], ["C", 0.6667, 1.0, 0.0652], ["C", 0.8333, 0.3333, 0.0652], ["C", 0.0, 0.6667, 0.0652], ["C", 0.0, 0.1667, 0.0652], ["Si", 0.1667, 0.5, 0.1045], ["Si", 0.3333, 0.8333, 0.1045], ["Si", 0.1667, 1.0, 0.1045], ["Si", 0.3333, 0.3333, 0.1045], ["Si", 0.5, 0.6667, 0.1045], ["Si", 0.5, 0.1667, 0.1045], ["Si", 0.6667, 0.5, 0.1045], ["Si", 0.8333, 0.8333, 0.1045], ["Si", 0.6667, 1.0, 0.1045], ["Si", 0.8333, 0.3333, 0.1045], ["Si", 0.0, 0.6667, 0.1045], ["Si", 0.0, 0.1667, 0.1045], ["C", 0.1667, 0.6667, 0.1176], ["C", 0.3333, 0.0, 0.1176], ["C", 0.1667, 0.1667, 0.1176], ["C", 0.3333, 0.5, 0.1176], ["C", 0.5, 0.8333, 0.1176], ["C", 0.5, 0.3333, 0.1176], ["C", 0.6667, 0.6667, 0.1176], ["C", 0.8333, 0.0, 0.1176], ["C", 0.6667, 0.1667, 0.1176], ["C", 0.8333, 0.5, 0.1176], ["C", 0.0, 0.8333, 0.1176], ["C", 0.0, 0.3333, 0.1176], ["Si", 0.1667, 0.6667, 0.1568], ["Si", 0.3333, 0.0, 0.1568], ["Si", 0.1667, 0.1667, 0.1568], ["Si", 0.3333, 0.5, 0.1568], ["Si", 0.5, 0.8333, 0.1568], ["Si", 0.5, 0.3333, 0.1568], ["Si", 0.6667, 0.6667, 0.1568], ["Si", 0.8333, 0.0, 0.1568], ["Si", 0.6667, 0.1667, 0.1568], ["Si", 0.8333, 0.5, 0.1568], ["Si", 0.0, 0.8333, 0.1568], ["Si", 0.0, 0.3333, 0.1568], ["C", 1.0, 0.5, 0.1697], ["C", 0.1667, 0.8333, 0.1697], ["C", 0.0, 0.0, 0.1697], ["C", 0.1667, 0.3333, 0.1697], ["C", 0.3333, 0.6667, 0.1697], ["C", 0.3333, 0.1667, 0.1697], ["C", 0.5, 0.5, 0.1697], ["C", 0.6667, 0.8333, 0.1697], ["C", 0.5, 1.0, 0.1697], ["C", 0.6667, 0.3333, 0.1697], ["C", 0.8333, 0.6667, 0.1697], ["C", 0.8333, 0.1667, 0.1697], ["Si", 1.0, 0.5, 0.209], ["Si", 0.1667, 0.8333, 0.209], ["Si", 0.0, 0.0, 0.209], ["Si", 0.1667, 0.3333, 0.209], ["Si", 0.3333, 0.6667, 0.209], ["Si", 0.3333, 0.1667, 0.209], ["Si", 0.5, 0.5, 0.209], ["Si", 0.6667, 0.8333, 0.209], ["Si", 0.5, 1.0, 0.209], ["Si", 0.6667, 0.3333, 0.209], ["Si", 0.8333, 0.6667, 0.209], ["Si", 0.8333, 0.1667, 0.209], ["C", 0.1667, 0.6667, 0.2221], ["C", 0.3333, 0.0, 0.2221], ["C", 0.1667, 0.1667, 0.2221], ["C", 0.3333, 0.5, 0.2221], ["C", 0.5, 0.8333, 0.2221], ["C", 0.5, 0.3333, 0.2221], ["C", 0.6667, 0.6667, 0.2221], ["C", 0.8333, 0.0, 0.2221], ["C", 0.6667, 0.1667, 0.2221], ["C", 0.8333, 0.5, 0.2221], ["C", 0.0, 0.8333, 0.2221], ["C", 0.0, 0.3333, 0.2221], ["H", 0.1667, 0.6667, 0.2443], ["H", 0.3333, 0.0, 0.2443], ["H", 0.1667, 0.1667, 0.2443], ["H", 0.3333, 0.5, 0.2443], ["H", 0.5, 0.8333, 0.2443], ["H", 0.5, 0.3333, 0.2443], ["H", 0.6667, 0.6667, 0.2443], ["H", 0.8333, 0.0, 0.2443], ["H", 0.6667, 0.1667, 0.2443], ["H", 0.8333, 0.5, 0.2443], ["H", 0.0, 0.8333, 0.2443], ["H", 0.0, 0.3333, 0.2443], ["O", 0.3741, 0.3601, 0.8185], ["Si", 0.1612, 0.6663, 0.6141], ["Sr", 0.9796, 0.8231, 0.6414], ["Si", 0.671, 0.0276, 0.8857], ["N", 0.8361, 0.6563, 0.6881], ["O", 0.3719, 0.3022, 0.6442], ["O", 0.0787, 0.8403, 0.8721], ["O", 0.7387, 0.8183, 0.7153], ["O", 0.6926, 0.0731, 0.6411], ["O", 0.0228, 0.0593, 0.8777], ["Si", 0.3426, 0.414, 0.6247], ["Si", 0.3392, 0.8452, 0.9518], ["Sr", 0.9752, 0.3179, 0.9339], ["N", 0.3214, 0.1715, 0.9622], ["N", 0.4951, 0.808, 0.6537], ["N", 0.6172, 0.8428, 0.8199], ["O", 0.0457, 0.9587, 0.7982], ["O", 0.4894, 0.1388, 0.6469], ["O", 0.1607, 0.4475, 0.7467], ["Si", 0.5989, 0.8434, 0.7838], ["N", 0.5048, 0.9923, 0.9646], ["O", 0.3479, 0.8438, 0.9195], ["O", 0.2134, 0.2098, 0.7746], ["O", 0.6095, 0.6281, 0.8551], ["O", 0.8167, 0.6382, 0.9659], ["Si", 0.8651, 0.4456, 0.7998], ["O", 0.4522, 0.6963, 0.7751], ["O", 0.3129, 0.641, 0.6936], ["N", 0.7036, 0.0607, 0.9194], ["N", 0.1947, 0.8656, 0.964], ["N", 0.6583, 0.8184, 0.6055], ["Si", 0.34, 0.1394, 0.6364], ["Sr", 0.0812, 0.7996, 0.7709], ["O", 0.4825, 0.479, 0.9659], ["N", 0.7651, 0.2694, 0.7966], ["Sr", 0.0846, 0.4521, 0.6718], ["O", 0.4016, 0.134, 0.7959], ["N", 0.78, 0.4675, 0.9173], ["Si", 0.6655, 0.0075, 0.9516], ["O", 0.1553, 0.8075, 0.6014], ["O", 0.3762, 0.6589, 0.854], ["N", 0.5189, 0.9854, 0.6042], ["O", 0.0212, 0.2006, 0.6507], ["Sr", 0.8941, 0.9872, 0.8286], ["O", 0.8687, 0.8082, 0.9041], ["Sr", 0.6601, 0.4074, 0.6625], ["Si", 0.5524, 0.7454, 0.8499], ["Si", 0.8149, 0.4948, 0.9505], ["O", 0.8374, 0.6739, 0.7455], ["O", 0.488, 0.3837, 0.7698], ["Si", 0.6519, 0.6587, 0.6157], ["O", 0.6672, 0.8589, 0.9647], ["N", 0.6889, 0.3955, 0.7175], ["O", 0.1419, 0.6738, 0.6467], ["O", 0.2166, 0.01, 0.6535], ["O", 0.6203, 0.8591, 0.8771], ["O", 0.6684, 0.6256, 0.647], ["Si", 0.0052, 0.2042, 0.8716], ["Sr", 0.3227, 0.8707, 0.6739], ["Sr", 0.565, 0.2146, 0.7553], ["N", 0.1849, 0.3268, 0.6051], ["Sr", 0.1663, 0.3974, 0.799], ["Si", 0.8303, 0.8305, 0.7431], ["N", 0.6732, 0.3053, 0.6076], ["Sr", 0.8392, 0.0704, 0.6873], ["Sr", 0.6176, 0.5779, 0.8032], ["N", 0.0126, 0.5324, 0.7803], ["O", 0.3054, 0.6679, 0.6016], ["O", 0.8047, 0.143, 0.9682], ["O", 0.023, 0.9917, 0.9663], ["N", 0.8562, 0.2725, 0.7431], ["Si", 0.3673, 0.2648, 0.7915], ["Si", 0.3339, 0.3396, 0.9495], ["O", 0.6814, 0.3485, 0.9674], ["Sr", 0.3311, 0.4136, 0.8676], ["Si", 0.6094, 0.1449, 0.6228], ["Si", 0.5906, 0.9044, 0.6267], ["O", 0.0911, 0.3297, 0.8934], ["O", 0.5447, 0.6246, 0.6883], ["Si", 0.4284, 0.6524, 0.6703], ["O", 0.8862, 0.1825, 0.6015], ["N", 0.9716, 0.5293, 0.7209], ["Si", 0.0273, 0.9238, 0.8934], ["O", 0.0088, 0.0282, 0.6045], ["O", 0.81, 0.8746, 0.6641], ["Sr", 0.4101, 0.5534, 0.7351], ["N", 0.1859, 0.3402, 0.9621], ["O", 0.3931, 0.3664, 0.918], ["N", 0.4928, 0.5119, 0.6038], ["N", 0.9995, 0.9697, 0.7443], ["Si", 0.021, 0.1822, 0.6181], ["O", 0.5486, 0.0639, 0.8737], ["O", 0.9641, 0.5007, 0.9654], ["Sr", 0.3009, 0.8253, 0.8741], ["Si", 0.8195, 0.3491, 0.7148], ["Sr", 0.6527, 0.6689, 0.9283], ["Si", 0.0147, 0.4532, 0.7489], ["Si", 0.1698, 0.006, 0.9516], ["O", 0.8223, 0.5361, 0.8202], ["Si", 0.7282, 0.7295, 0.6827], ["O", 0.3253, 0.135, 0.6029], ["O", 0.0214, 0.5195, 0.6019], ["O", 0.1519, 0.0029, 0.9183], ["Sr", 0.5645, 0.0751, 0.8214], ["Sr", 0.834, 0.6078, 0.8722], ["O", 0.8022, 0.6678, 0.6019], ["Si", 0.0432, 0.0685, 0.7739], ["O", 0.7296, 0.8075, 0.7713], ["O", 0.8268, 0.2924, 0.6843], ["N", 0.6336, 0.0087, 0.7717], ["O", 0.8264, 0.1331, 0.8686], ["Si", 0.8043, 0.1604, 0.7737], ["N", 0.9428, 0.1423, 0.785], ["O", 0.3284, 0.5109, 0.6495], ["Si", 0.8315, 0.5751, 0.7178], ["O", 0.3282, 0.6986, 0.9663], ["O", 0.0764, 0.26, 0.8418], ["Sr", 0.5435, 0.2124, 0.9223]]}, "definitions": "The barrier for holes is the channel's valence edge less the insulator's, and that for electrons is the insulator's conduction edge less the channel's. By our own rule, the glass's valence edge passes over one filled level for every 20 anions, which in oxides usually puts it 0.2 to 0.7 eV under the highest, and with nitrogen can put it further. Its conduction edge passes over up to as many empty levels that are spread over fewer than ten atoms.", "run_times": ["r²SCAN and HSE06 on the channel's crystal (8 atoms): 8 s on 16 vCPUs (Intel Xeon).", "melt, quench and vibrations of the glass with PET-MAD, 6 runs (115 atoms): 3,086 to 3,284 s each on 4 vCPUs (AMD EPYC).", "r²SCAN relaxation of the glass in the DFT code, 6 runs (115 atoms): 226 to 850 s each on 16 vCPUs (AMD EPYC, Intel Xeon).", "levels of the glass in the DFT code, once with HSE06 and twice with dielectric-dependent PBE0, 6 runs (115 atoms): 249 to 459 s each on 16 vCPUs (AMD EPYC, Intel Xeon).", "melt and quench of the insulator on the channel with PET-MAD, 10 runs (286 atoms): 946 to 1,832 s each on 16 vCPUs (AMD EPYC, Intel Xeon).", "r²SCAN relaxation of the stack in the DFT code, 10 runs (382 atoms): 162 to 600 s each on 16 vCPUs (AMD EPYC, Intel Xeon)."]}